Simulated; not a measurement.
{"formula": "BiAlGeO5", "space_group": "C2/c", "property": "lattice thermal conductivity", "of": {"temperature_K": 300}, "method": {"name": "harmonic phonons by finite displacements in r²SCAN", "program": "Our DFT code for the forces and phonopy 4.13 for the interpolation, with our own scripts for the force constants and sums", "known_error": "In our tests of r²SCAN, 11 of 136 crystals with a measured structure had an imaginary mode, and in 7 crystals whose lowest mode was at 20i to 73i cm⁻¹, VASP's lay within 9 cm⁻¹ of it."}, "notes": ["Wavevectors q are in the reciprocal axes of the conventional cell.", "The vibrations are calculated without spin–orbit coupling, which can shift them with such heavy atoms.", "The remaining notes are on the crystal's structure and ground state.", "With spin–orbit coupling a gap in r²SCAN is usually too narrow, so it needn't be nearer the real one than the gap without."], "caution": "Some of these results are doubtful; see the notes after them.", "structure": {"cell": {"a": 6.626, "b": 8.868, "c": 6.948, "beta": 112.59}, "sites": [["Bi", "4e", 0, 0.3092, 0.25], ["Al", "4a", 0, 0, 0], ["Ge", "4e", 0, 0.6778, 0.25], ["O", "4e", 0, 0.0676, 0.25], ["O", "8f", 0.1051, 0.205, 0.6029], ["O", "8f", 0.2002, 0.4322, 0.9319]], "relaxed_in": "r²SCAN", "starting_structure": "a calculated one from the Alexandria database"}, "values": {"conductivity_W_per_m_K": null}, "ground_state": {"method": "r²SCAN", "program": "our DFT code", "energy_above_hull_meV_per_atom": 38, "magnetic_order": "none"}, "notes_on_the_results": {"notes": ["No conductivity was calculated, since the Boltzmann equation needs every phonon to be real.", "There are imaginary modes at 1 of the 7 wavevectors that were calculated. The lowest calculated mode is 29i cm⁻¹ at q = (0, 2/5, 0). It has 45% of its kinetic energy on Bi, 34% on O and 14% on Ge. O moves furthest. So the crystal would distort at 0 K, unless zero-point motion prevents it. Heat can make such a structure stable, which harmonic phonons can't show.", "The remaining notes are on the crystal's structure and ground state.", "Another structure of this formula, one built by analogy with a form of YAlGeO₅, in space group Pbam, lies 25 meV per atom below the crystal.", "Without spin–orbit coupling, a wide gap in r²SCAN of an oxide of Bi is typically within about 10% of the measured edge of absorption."]}, "run_times": {"this_property": ["Our DFT code, r²SCAN single point, 2 runs (16 atoms): 20 s (100 k-points) and 33 s (128 k-points) on 4 vCPUs (Intel Xeon).", "Our DFT code, r²SCAN single point, 136 runs: from 7 s (16 atoms, 128 k-points) to 2.1 min (80 atoms, 20 k-points) on 16 vCPUs, summing to 69 min.", "Our DFT code, r²SCAN DFPT permittivity and Born charges with their ground state (16 atoms, 84 k-points, further k-points of its own for the field's response): 16 s on 16 vCPUs (Intel Xeon).", "phonopy, phonon spectrum and thermal properties from given force constants (16 atoms): 6 s on 4 vCPUs (AMD EPYC).", "phonopy, phonon density of states from given force constants (16 atoms): 3 s on 4 vCPUs (AMD EPYC).", "Together these used 18 vCPU-hours."]}}